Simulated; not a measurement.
{"formula": "TlMnIO6", "space_group": "P312", "property": "refractive index and optical absorption", "method": {"name": "r²SCAN by independent particles, moved to HSE06's gap, without excitons, local fields, phonons or spin–orbit coupling", "program": "dft", "known_error": "We have no test on magnets, and in our tests on 54 other crystals with direct gaps over 1.2 eV, it missed the refractive index measured below the gap by 3% on average."}, "notes": ["In a magnet one shift for all transitions is crude, and those within an ion's own shell, which colour many such crystals, are missing. If p, d or f levels of Tl and I form a band edge, spin–orbit coupling mixes them, which can brighten a weak or forbidden transition, though not one that parity forbids, and can shrink the spread between polarisations.", "The onsets share the error of HSE06's gap. In our tests on 44 magnetic insulators of 3d metals, HSE06 missed the measured gap, mostly an edge of absorption, by 0.7 eV on average, and was usually too wide.", "The remaining notes are on the crystal's structure and ground state.", "r²SCAN can choose the wrong magnetic order, or give one to a crystal that really has none."], "caution": "Some of these results are doubtful; see the notes after them.", "values": {"refractive_index_at_long_wavelengths": 2.11, "electronic_permittivity": 4.46, "refractive_index_at_589_nm": 2.22, "refractive_index_at_589_nm_by_polarisation": {"across c": 2.25, "along c": 2.15}, "birefringence_at_long_wavelengths": 0.094, "birefringence_at_589_nm": 0.103, "abbe_number": null, "onset_of_direct_absorption_at_1_per_μm_eV": 3.21, "onset_above_band_gap_eV": 0.49, "onset_of_direct_absorption_at_10_per_μm_eV": 3.57, "direct_absorption_at_589_nm_per_μm": 0, "efficiency_of_an_ideal_solar_cell_0.5_μm_thick_by_direct_absorption_percent": 5.1}, "structure": {"cell": {"a": 5.035, "c": 6.309}, "sites": [["Tl", "1a", 0, 0, 0], ["Mn", "1d", "1/3", "2/3", 0.5], ["I", "1f", "2/3", "1/3", 0.5], ["O", "6l", 0.3805, 0.0014, 0.6681]], "relaxed_in": "r²SCAN", "starting_structure": "a calculated one, made by putting other elements into a structure from the Materials Project or the Crystallography Open Database and relaxing it with the learned potential PET-OMat"}, "ground_state": {"method": "r²SCAN", "program": "dft", "energy_above_hull_meV_per_atom": 25, "magnetic_order": "antiferromagnetic"}, "notes_on_the_results": {"notes": ["Every transition is moved up by 0.91 eV, which makes the least direct gap 2.72 eV, as in HSE06. That is also its band gap.", "The transition across r²SCAN's least direct gap is weak: its Kane energy 2|p|²/m is 0.31 eV, as a mean over polarisations (0.00 across c and 0.93 along c). The first transition at that point whose mean Kane energy is 1 eV or more lies 1.63 eV higher.", "Direct absorption that is under 1 per μm, but can still matter in a thick piece, begins at the least direct gap of 2.72 eV.", "Some polarisation reaches 1 per μm at 2.74 eV, and at 3.30 eV all of them do, a spread of 0.56 eV. By axis, it is first reached at 3.25 eV across c and 2.74 eV along c. In between, the strongest absorption falls back to 1.4 per μm, at 3.26 eV.", "Up to 10 eV, the mean ε₂, smoothed by 0.1 eV, has peaks of 5.1 at 4.9 eV and 4.3 at 6.9 eV.", "The mean index rises by 0.0965 from 656 to 486 nm, for an Abbe number of 12.6, which doesn't count, since the crystal absorbs at or near those wavelengths.", "Sunlight (AM1.5G) offers 3.8 mA/cm² above the band gap of 2.72 eV, of which a film 500 nm thick on a mirror, with no reflection at its front, absorbs 2.3. With only the radiative loss of a perfect absorber with that gap, a film's efficiency would be 5.1%.", "The order of its spins splits polarisations that the given structure makes alike, so the spread of the onsets is unsure, and the birefringence may owe something to that order.", "The remaining notes are on the crystal's structure and ground state.", "Without a U, the gap in r²SCAN of a compound with moments on an open d shell can be several times too narrow."]}, "run_times": {"this_property": ["HSE06 single point with band energies (18 atoms, 36 k-points, bands at 4 k-points, spin-polarised): 1.8 min on 16 vCPUs (Intel Xeon).", "r²SCAN single point with independent-particle optics (18 atoms, 192 k-points, 149 bands, k·p interpolation between the k-points, spin-polarised): 3.3 min on 16 vCPUs (Intel Xeon).", "r²SCAN single point with independent-particle optics (18 atoms, 192 k-points, 1 k-point for the optics, 37 empty bands, spin-polarised): 87 s on 16 vCPUs (Intel Xeon).", "Together these used 1.8 vCPU-hours."]}}